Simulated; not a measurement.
{"formula": "NbMoNi6", "space_group": "Pmm2", "property": "electron–phonon coupling and superconductivity", "method": {"name": "Harmonic phonons and their coupling to the electrons by linear response in r²SCAN, without spin–orbit coupling, and then the isotropic Eliashberg equations, with an assumed μ* of 0.13, the conventional value (arXiv:cond-mat/9604124), which we take at the phonons' root mean square energy", "program": "dft", "known_error": "In our tests on 39 superconductors it gave 0.3 to 5.5 times the measured transition temperature, and typically 1.3 times, on 20 its λ was typically 1.5 times the value inferred from experiment, and a few metals that hardly superconduct, or don't, got transitions of up to 12 K."}, "notes": ["The mesh of phonons stands for a supercell 13 Å wide. The electrons' smearing of 0.4 eV, with which the phonons were calculated, can hide a weak charge-density wave. For the sums over the Fermi surface, the phonons and their coupling were interpolated onto a much denser mesh.", "A transition temperature of zero means that none was found down to 0.1 K."], "caution": "Some of these results are doubtful; see the notes after them.", "structure": {"cell": {"a": 4.212, "b": 5.018, "c": 4.46}, "sites": [["Nb", "1a", 0, 0, 0], ["Mo", "1d", 0.5, 0.5, 0.3044], ["Ni", "1b", 0, 0.5, 0.9856], ["Ni", "1c", 0.5, 0, 0.3333], ["Ni", "2g", 0, 0.2555, 0.4926], ["Ni", "2h", 0.5, 0.2546, 0.8105]], "relaxed_in": "r²SCAN", "starting_structure": "a calculated one from the Materials Project"}, "values": {"electron_phonon_coupling_lambda": 0.26, "lambda_by_the_element_that_moves": {"Nb": 0.04, "Mo": 0.04, "Ni": 0.19}, "three_lowest_branches_share_of_lambda_percent": 19, "most_strongly_coupled_share_of_the_zone_that_gives_half_of_lambda_percent": 42, "superconducting_temperature_K": 0.0, "superconducting_temperature_at_other_mu_star_K": {"0.10": 0, "0.16": 0}, "superconducting_temperature_anisotropic_K": 0.0, "sommerfeld_coefficient_with_phonon_enhancement_mJ_per_K2_per_mol_of_formula_units": 15, "states_of_both_spins_at_fermi_level_per_eV_per_atom": 0.65, "plasma_energy_eV": 3.2, "root_mean_square_fermi_speed_1e6_m_per_s": 0.26, "coupling_weighted_logarithmic_mean_phonon_energy_meV": 22, "coupling_weighted_root_mean_square_phonon_energy_meV": 24, "lambda_times_mean_square_phonon_energy_meV2": 140, "phonon_energy_below_which_half_of_lambda_lies_meV": 22, "highest_phonon_energy_meV": 36}, "ground_state": {"method": "r²SCAN", "program": "dft", "energy_above_hull_meV_per_atom": 0, "magnetic_order": "none"}, "notes_on_the_results": {"notes": ["With an eighth of the points on the mesh for the Fermi surface, λ comes out within 1%. The full mesh's density of states is within 3% of the converged one. The phonons' own mesh wasn't refined. The phonons were calculated directly at none of the wavevectors that would double the primitive cell, so an instability there could be missed."]}, "run_times": {"this_property": ["r²SCAN single point, 2 runs (8 atoms): 13 s (96 k-points) and 66 s (896 k-points) on 4 vCPUs (Intel Xeon).", "r²SCAN relaxation (8 atoms, 420 k-points, 4 steps): 8 s on 16 vCPUs (Intel Xeon).", "r²SCAN DFPT electron–phonon coupling with its ground state, Boltzmann resistivity and Eliashberg equations (8 atoms, 9×9×9 k-mesh, 3×3×3 q-mesh, 20×20×20 fine k- and q-mesh): 29 min on 60 vCPUs (Intel Xeon).", "Together these used 29 vCPU-hours."]}}